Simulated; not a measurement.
{"formula": "BaV2O6·H2O", "space_group": "P2_12_12_1", "property": "the band gap in LAK, TASK, mTASK or HLE17, semilocal stand-ins for a hybrid", "method": {"name": "a meta-GGA made for gaps, starting from the crystal as relaxed in r²SCAN", "program": "VASP 6.6.1", "settings": {"functional": "mTASK"}, "run_in": "mTASK", "in_general": "Each meta-GGA is self-consistent on the ground state's structure and magnetic order, without spin–orbit coupling. Against measured gaps, our mean signed errors for s–p semiconductors and for insulators over 4.5 eV were: TASK +0.1 and −0.5 eV, mTASK +0.4 and +0.5, LAK −0.2 and −2.4, HLE17 −0.3 and −1.7, and r²SCAN −0.6 and −2.5. All were low for oxides with empty d shells, and TASK averaged −0.7 in oxides and fluorides. VASP gives the levels, and our own scripts find the band edges. Any check in GPAW calls Libxc through a wrapper of our own for LAK and HLE17, and makes some of its PAW files afresh."}, "values": {"band_gap_in_mTASK_in_eV": 4.17, "excess_of_the_least_direct_gap_over_the_band_gap_in_mTASK_in_eV": 0.03}, "structure": {"cell": {"a": 7.39, "b": 8.996, "c": 9.797}, "sites": [["Ba", "4a", 0.237, 0.1051, 0.4737], ["V", "4a", 0.0308, 0.7708, 0.6769], ["V", "4a", 0.2215, 0.4971, 0.4918], ["O", "4a", 0.0075, 0.2373, 0.6607], ["O", "4a", 0.0558, 0.5956, 0.5911], ["O", "4a", 0.1023, 0.3818, 0.3954], ["O", "4a", 0.1051, 0.8598, 0.3353], ["O", "4a", 0.1419, 0.6041, 0.0848], ["O", "4a", 0.1573, 0.3734, 0.8896], ["O", "4a", 0.2139, 0.8733, 0.6705], ["H", "4a", 0.0156, 0.8719, 0.2628], ["H", "4a", 0.152, 0.7599, 0.3258]], "relaxed_in": "r²SCAN", "starting_structure": "one from the Crystallography Open Database (Avtamonova et al., Izvestiya Akademii Nauk SSSR, Neorganicheskie Materialy, 1988), to which we added H by geometry"}, "notes_on_the_results": {"notes": ["Band gap in mTASK, by VASP, on the structure that r²SCAN gave: 4.17 eV, indirect, from Γ to the zone-boundary point k = (0.5, 0.5, 0). The least direct gap is 4.20 eV, at Γ. Here k is in the reciprocal axes of the conventional cell.", "Band gap in r²SCAN itself, by our DFT code in the ground state: 3.53 eV, indirect, from Γ to the zone-boundary point k = (0.5, 0.5, 0)."]}, "run_times": {"this_calculation": ["VASP, mTASK ground state and band-edge search (48 atoms, 3×3×3 k-mesh): 51 min on 16 vCPUs (AMD EPYC)."]}}